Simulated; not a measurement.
{"formula": "Na4SeS", "space_group": "I4_1/amd", "property": "refractive index and optical absorption", "method": {"name": "r²SCAN+rVV10 by independent particles, moved to HSE06's gap, without excitons, local fields, phonons or spin–orbit coupling", "program": "dft", "known_error": "In our tests on 54 crystals with direct gaps over 1.2 eV, it missed the refractive index measured below the gap by 3% on average, while Abbe numbers were about a quarter too high, and absorption near the edge was often only half the measured."}, "notes": ["The onsets share the error of HSE06's gap. In our tests on 150 semiconductors to which it gave 1 to 4 eV, HSE06 missed the measured gap by 0.3 eV on average, and was up to about 1 eV too narrow in ionic ones.", "The remaining notes are on the crystal's structure and ground state.", "The gap in r²SCAN+rVV10 is typically 20 to 30% too narrow, by our tests."], "caution": "Some of these results are doubtful; see the notes after them.", "values": {"refractive_index_at_long_wavelengths": 1.87, "electronic_permittivity": 3.5, "refractive_index_at_589_nm": 1.95, "birefringence_at_long_wavelengths": 0.0, "birefringence_at_589_nm": 0.0, "abbe_number": 14, "onset_of_direct_absorption_at_1_per_μm_eV": 3.29, "onset_above_band_gap_eV": 0.02, "onset_of_direct_absorption_at_10_per_μm_eV": 4.03, "direct_absorption_at_589_nm_per_μm": 0, "efficiency_of_an_ideal_solar_cell_0.5_μm_thick_by_direct_absorption_percent": 2.3}, "structure": {"origin_choice": 2, "cell": {"a": 6.621, "c": 13.215}, "sites": [["Na", "16f", 0.2584, 0, 0], ["Se", "4a", 0, 0.75, 0.125], ["S", "4b", 0, 0.25, 0.375]], "relaxed_in": "r²SCAN+rVV10", "starting_structure": "a calculated one from the Alexandria database"}, "ground_state": {"method": "r²SCAN+rVV10", "program": "dft", "energy_above_hull_meV_per_atom": 3, "magnetic_order": "none"}, "notes_on_the_results": {"notes": ["Every transition is moved up by 0.45 eV, which makes the least direct gap 3.26 eV, as in HSE06. That is also its band gap.", "The transition across r²SCAN+rVV10's least direct gap, at Γ, is allowed: its Kane energy 2|p|²/m is 7.40 eV, as a mean over polarisations (7.5 across c and 7.3 along c). That is summed over the 3 transitions within about 0.03 eV of the lowest.", "The polarisations' onsets lie close together: their spread, from where one reaches 1 per μm to where all do, is 0.02 eV.", "Up to 10 eV, the mean ε₂, smoothed by 0.1 eV, has peaks of 5.3 at 5.9 eV, 5.4 at 7.7 eV and 6.2 at 8.6 eV.", "Spin–orbit coupling, which is left out, narrows the band gap by 0.07 eV, and may move the onsets by as much."]}, "run_times": {"this_property": ["HSE06 single point with band energies (12 atoms, 32 k-points, bands at 2 k-points): 9 s on 16 vCPUs (Intel Xeon).", "r²SCAN+rVV10 single point with independent-particle optics (12 atoms, 75 k-points, 112 bands, k·p interpolation between the k-points): 71 s on 4 vCPUs (Intel Xeon).", "r²SCAN+rVV10 single point with independent-particle optics (12 atoms, 75 k-points, 1 k-point for the optics, 25 empty bands): 28 s on 4 vCPUs (Intel Xeon).", "Together these used 9.0 vCPU-minutes."]}}